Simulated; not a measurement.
{"formula": "FePS3", "space_group": "P-1", "property": "relaxed structure and ground state", "method": {"name": "PBE+D3", "program": "dft", "in_general": "The crystal is relaxed with density functional theory in a plane-wave PAW code, using PBE+D3, with spin. That is PBE, a GGA functional, with the D3(BJ) correction for dispersion forces. DFT starts from a learned potential's guess (PET-MAD or PET-OMat) where that lies near the starting structure, and from the starting structure too where the guess goes far. A few collinear magnetic orders are tried wherever a moment survives, and the relaxation keeps the starting symmetry unless such an order lowers it. All this is at 0 K, for perfectly ordered crystals, without zero-point energy, spin–orbit coupling or a Hubbard U."}, "caution": "Some of these results are doubtful; see the notes after them.", "values": {"volume_Å3_per_atom": 18.92, "density_g_per_cm3": 3.21, "formation_energy_eV_per_atom": -0.328, "band_gap_eV": 0.31, "least_direct_gap_eV": 0.35, "magnetic_order": "antiferromagnetic", "net_spin_moment_μB_per_formula_unit": 0.0, "largest_atomic_spin_moment_μB": 3.26}, "structure": {"cell": {"a": 5.857, "b": 5.899, "c": 6.578, "alpha": 72.5, "beta": 82.02, "gamma": 60.84}, "sites": [["Fe", "2i", 0.1499, 0.1442, 0.4981], ["P", "2i", 0.4926, 0.4488, 0.6753], ["S", "2i", 0.1545, 0.4248, 0.748], ["S", "2i", 0.1717, 0.912, 0.2395], ["S", "2i", 0.4945, 0.7614, 0.7474]], "relaxed_in": "PBE+D3", "starting_structure": "a measured one from the Crystallography Open Database", "before_relaxation": {"space_group": "C2/m", "cell": {"a": 5.934, "b": 10.28, "c": 6.772, "beta": 107.2}, "sites": [["Fe", "4g", 0, 0.1672, 0], ["P", "4i", 0.4429, 0, 0.8292], ["S", "4i", 0.2508, 0, 0.2474], ["S", "8j", 0.2481, 0.3341, 0.2479]]}}, "measured": ["Measured at an unlisted temperature, in space group C2/m: a = 5.934 Å, b = 10.280 Å, c = 6.772 Å and β = 107.20° (Klingen et al., Zeitschrift für anorganische und allgemeine Chemie 401, 97, 1973; COD 1527654). The relaxed volume is 4.1% smaller. The relaxed crystal is less symmetric than the measured one: its cell's shape differs by strains of up to 1.8%, and its atoms are displaced by up to 0.20 Å."], "notes_on_the_results": {"notes": ["Relaxed FePS₃: space group P-1, 10 atoms in the primitive cell, 18.92 Å³ per atom, 3.21 g/cm³", "The crystal began in space group C2/m with 10 atoms in the primitive cell, and lost some of that symmetry.", "Neighbours: Fe has 6 S at 2.44 to 2.67 Å and 1 Fe at 2.97 Å [FeS₆ octahedron, angles 81 to 105°]. P has 3 S (1 at 2.03, 1 at 2.04 and 1 at 2.05 Å) and 1 P at 2.20 Å. S1 has 1 P at 2.03 Å and 2 Fe at 2.48 and 2.67 Å. S2 has 1 P at 2.05 Å and 2 Fe at 2.44 and 2.45 Å. S3 has 1 P at 2.04 Å and 2 Fe at 2.47 and 2.63 Å.", "The strongest bonds, judged by their lengths, form layers, and the shortest contact between those is S–S at 3.58 Å.", "DFT ends in this structure both from the starting structure and from a learned potential's guess.", "Formation energy: −0.328 eV per atom, from ferromagnetic bcc Fe (space group Im-3m), black P (space group Cmce; measured enthalpies usually start from red P or else from white P, which lies higher) and orthorhombic S₈ (space group Fddd).", "D3's coefficients for Fe aren't steady in this crystal. As its lengths go from 85% to 102%, their change moves D3's energy by 63 meV per atom, by the program s-dftd3. In our tests of HSE06+D3, crystals in which it moved by over 8 meV per atom typically came out 2% larger in volume than in r²SCAN+rVV10, and others 3% smaller. So this cell and its energy may be false.", "Magnetism: antiferromagnetic, with no net moment. Spins are parallel out to 3.59 Å, and opposed in all of the Fe–Fe pairs at 3.68 Å. The spins form (011) layers 1.3 to 3.2 Å apart, two up and two down. The moments within atomic spheres, whose radii are about 0.4 of each atom's shortest bond and so grow with it, are Fe ±3.26, S3 ±0.06, S2 ±0.07 μB.", "This is the lowest state found from 13 collinear starts. On the structure relaxed from parallel spins, rougher runs with fewer k-points give the states these energies in meV per Fe, by the share of Fe–Fe pairs that are opposed: none at 3.35 Å, all at 3.51 Å, all at 6.55 Å and all at 6.57 Å, −42; none at 3.35 Å, all at 3.51 Å, none at 6.55 Å and none at 6.57 Å, −40; this order (half at 3.35 Å, none at 3.51 Å, half at 6.55 Å and all at 6.57 Å), −25; half at 3.35 Å, none at 3.51 Å, half at 6.55 Å and none at 6.57 Å, −24; parallel, 0; all at 3.35 Å, none at 3.51 Å, none at 6.55 Å and all at 6.57 Å, +78. With each relaxed and with the full k-points, this state lies 61 meV per Fe below parallel spins. The order that is lowest in the list ends 13.9 meV per Fe above this one. The list leaves out further states, from −11.1 up.", "This order ends lower than in the list, after a relaxation that strains the crystal by up to 1.3% and shifts atoms by up to 0.19 Å.", "Band gap (PBE+D3): 0.31 eV, indirect. The least direct gap is 0.35 eV. That is in the zone of the magnetic cell, which is twice as large as the crystal's primitive cell and folds its bands."], "on_the_method": {"caveats": ["D3's coefficients for Fe aren't steady in this crystal. As its lengths go from 85% to 102%, their change moves D3's energy by 63 meV per atom, by the program s-dftd3. In our tests of HSE06+D3, crystals in which it moved by over 8 meV per atom typically came out 2% larger in volume than in r²SCAN+rVV10, and others 3% smaller. So this cell and its energy may be false.", "D3's coefficients change steeply with this crystal's size, which may have given it a false cell, energy, modulus or magnetic order."]}}, "run_times": {"this_calculation": ["PBE+D3 single point, 7 runs (10 atoms): from 5 s (180 k-points, light settings) to 22 s (180 k-points, spin-polarised, light settings) on 4 vCPUs (AMD EPYC), summing to 90 s.", "PBE+D3 single point, 11 runs (20 atoms, spin-polarised, light settings): from 5 s (96 k-points) to 15 s (90 k-points) on 16 vCPUs, summing to 1.8 min.", "PBE+D3 relaxation, 13 runs: from 6 s (10 atoms, 240 k-points, 3 steps) to 6.0 min (20 atoms, 120 k-points, spin-polarised, 28 steps) on 16 vCPUs, summing to 27 min.", "PBE+D3 relaxation, unconverged, 2 runs (20 atoms, 120 k-points, spin-polarised, 30 steps): 8.0 to 12 min each on 16 vCPUs (AMD EPYC).", "PBE+D3 single point with band energies, 3 runs (20 atoms, 112 k-points, spin-polarised): from 29 s (bands at 45 k-points) to 48 s (bands at 203 k-points) on 16 vCPUs (AMD EPYC), summing to 1.8 min.", "s-dftd3, D3 dispersion energies at several volumes (20 atoms): 1 s on 4 vCPUs (Intel Xeon).", "Together these used 14 vCPU-hours."]}}